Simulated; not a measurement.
{"formula": "RbScS2", "space_group": "R-3m", "property": "refractive index and optical absorption", "method": {"name": "r²SCAN by independent particles, moved to HSE06's gap, without excitons, local fields, phonons or spin–orbit coupling", "program": "dft", "known_error": "In our tests on 54 crystals with direct gaps over 1.2 eV, it missed the refractive index measured below the gap by 3% on average, while Abbe numbers were about a quarter too high, and absorption near the edge was often only half the measured."}, "notes": ["The onsets share the error of HSE06's gap. In our tests on 150 semiconductors to which it gave 1 to 4 eV, HSE06 missed the measured gap by 0.3 eV on average, and was up to about 1 eV too narrow in ionic ones.", "The remaining notes are on the crystal's structure and ground state.", "The gap in r²SCAN is typically 20 to 30% too narrow, by our tests."], "structure": {"cell": {"a": 3.85, "c": 22.754}, "sites": [["Rb", "3a", 0, 0, 0], ["Sc", "3b", 0, 0, 0.5], ["S", "6c", 0, 0, 0.2278]], "relaxed_in": "r²SCAN", "starting_structure": "a measured one from the Crystallography Open Database"}, "values": {"refractive_index_at_long_wavelengths": 2.24, "electronic_permittivity": 5.01, "refractive_index_at_589_nm": 2.36, "refractive_index_at_589_nm_by_polarisation": {"across c": 2.41, "along c": 2.25}, "birefringence_at_long_wavelengths": 0.121, "birefringence_at_589_nm": 0.161, "abbe_number": 13, "onset_of_direct_absorption_at_1_per_μm_eV": 3.68, "onset_above_band_gap_eV": 0.88, "onset_of_direct_absorption_at_10_per_μm_eV": 3.75, "direct_absorption_at_589_nm_per_μm": 0, "efficiency_of_an_ideal_solar_cell_0.5_μm_thick_by_direct_absorption_percent": 0.4}, "ground_state": {"method": "r²SCAN", "program": "dft", "energy_above_hull_meV_per_atom": 0, "magnetic_order": "none"}, "notes_on_the_results": {"notes": ["Every transition is moved up by 0.82 eV, which makes the least direct gap 3.68 eV, as in HSE06. The band gap in HSE06 is 2.80 eV, and without phonons nothing is absorbed between the two.", "The transition across r²SCAN's least direct gap, at Γ, is allowed: its Kane energy 2|p|²/m is 2.01 eV, as a mean over polarisations (3.0 across c and 0.05 along c). Several states lie at each end, and the Kane energy is summed over those at one end.", "The polarisations' onsets lie close together: their spread, from where one reaches 1 per μm to where all do, is 0.04 eV.", "Up to 11 eV, the mean ε₂, smoothed, has peaks of 7.4 at 4.2 eV, 8.3 at 5.9 eV and 5.4 at 8.9 eV.", "Sunlight (AM1.5G) offers 3.1 mA/cm² above the band gap of 2.80 eV, of which a film 500 nm thick on a mirror, with no reflection at its front, absorbs 0.2 by direct transitions. With only the radiative loss of a perfect absorber with that gap, a film's efficiency would be 0.4%. With so indirect a gap a real film also absorbs with a phonon's help, as silicon does, and could be far more efficient."]}, "run_times": {"this_property": ["HSE06 single point with band energies (4 atoms, 100 k-points, bands at 3 k-points): 8 s on 16 vCPUs (AMD EPYC).", "r²SCAN single point with independent-particle optics, 2 runs (4 atoms, 242 k-points): 3 s (1 k-point for the optics, 14 empty bands) and 40 s (24 empty bands) on 4 vCPUs (AMD EPYC).", "Together these used 5.0 vCPU-minutes."]}}